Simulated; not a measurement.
{"formula": "SrCuScTe3", "space_group": "Cmcm", "property": "effective masses", "method": {"name": "r²SCAN+rVV10 without spin–orbit coupling or phonons, as the bare bands' conductivity masses, averaged over each edge's carriers at 300 K", "program": "The DFT code and BoltzTraP2 26.3.1", "known_error": "In our tests against HSE06 with spin–orbit coupling, r²SCAN's mean masses were 8% off for the electrons of 12 semiconductors and 13% off for the holes of nine, which were mostly too light."}, "notes": ["A carrier's mass is the harmonic mean over directions.", "The distance to the next band is the least at one k-point, among the states within 0.1 eV of the edge.", "Spin–orbit coupling on its heavy atoms can change the masses markedly.", "Coordinates of k are in the reciprocal axes of the conventional cell.", "The remaining notes are on the crystal's structure and ground state.", "r²SCAN+rVV10 puts Cu's and Ag's filled d levels too high, so such a compound's gap is typically 0.6 to 1.1 eV too narrow, and can close.", "With spin–orbit coupling a gap in r²SCAN+rVV10 is usually too narrow, so it needn't be nearer the real one than the gap without."], "structure": {"cell": {"a": 4.238, "b": 14.263, "c": 10.916}, "sites": [["Sr", "4c", 0, 0.244, 0.25], ["Cu", "4c", 0, 0.5314, 0.25], ["Sc", "4a", 0, 0, 0], ["Te", "4c", 0, 0.924, 0.25], ["Te", "8f", 0, 0.363, 0.5559]], "relaxed_in": "r²SCAN+rVV10", "starting_structure": "a calculated one, made by putting other elements into a structure from the Materials Project or the Crystallography Open Database and relaxing it with the learned potential PET-OMat"}, "values": {"electron_mass_mₑ": 0.64, "electron_masses_by_direction_mₑ": {"along a": 0.34, "along b": 1.1, "along c": 1.3}, "electron_density_of_states_mass_mₑ": 0.76, "effective_density_of_conduction_states_at_300_K_per_cm3": 1.7e+19, "conduction_bottom_at": "zone-boundary point k = (0, 1, 0)", "distance_to_the_next_conduction_band_eV": 0.15, "hole_mass_mₑ": 0.38, "hole_masses_by_direction_mₑ": {"along a": 0.19, "along c": 0.62, "along b": 0.98}, "hole_density_of_states_mass_mₑ": 0.47, "effective_density_of_valence_states_at_300_K_per_cm3": 8.1e+18, "valence_top_at": "Γ", "distance_to_the_next_valence_band_eV": 0.02}, "ground_state": {"method": "r²SCAN+rVV10", "program": "dft", "energy_above_hull_meV_per_atom": 0, "magnetic_order": "none"}, "run_times": {"this_property": ["r²SCAN+rVV10 single point with band energies, 6 runs (12 atoms, 80 k-points): from 9 s (bands at 42 k-points) to 28 s (bands at 320 k-points) on 16 vCPUs (AMD EPYC), summing to 1.7 min.", "BoltzTraP2, band interpolation and Boltzmann transport (12 atoms, 5 bands, 523 irreducible k-points): 12 s on 4 vCPUs (AMD EPYC).", "Together these used 28 vCPU-minutes."]}}